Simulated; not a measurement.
{"formula": "Sr2In3Bi3", "space_group": "Pmmm", "property": "plasma frequency and Fermi velocity", "method": {"name": "r²SCAN+rVV10", "program": "The DFT code and BoltzTraP2 26.3.1", "known_error": "In our tests on 28 metals, its plasma frequencies missed the measured ones by 13% in the median and were mostly too high, most of all in the magnets Fe and FeSn, at 1.7 and 2.6 times the measured."}, "notes": ["BoltzTraP2 interpolated the bands from 2548 irreducible k-points. The sums over the Fermi surface are at 300 K, without spin–orbit coupling. The plasma frequency is Drude's, unscreened. All electrons are taken to have one mean free path λ, which isn't calculated. Correlations that make electrons heavier are left out."], "values": {"plasma_frequency_eV": 5.15, "rms_fermi_velocity_1e5_m_per_s": 8.87, "resistivity_times_mean_free_path_1e-16_ohm_m2": 17.6, "lowest_plasma_frequency_eV": 3.87, "highest_plasma_frequency_eV": 5.75, "resistivity_times_mean_free_path_along_best_axis_1e-16_ohm_m2": 15.0, "resistivity_times_mean_free_path_along_worst_axis_1e-16_ohm_m2": 26.4}, "structure": {"cell": {"a": 4.817, "b": 5.058, "c": 9.866}, "sites": [["Sr", "2q", 0, 0, 0.2515], ["In", "1e", 0, 0.5, 0], ["In", "2t", 0.5, 0.5, 0.2312], ["Bi", "1b", 0.5, 0, 0], ["Bi", "1d", 0.5, 0, 0.5], ["Bi", "1g", 0, 0.5, 0.5]], "relaxed_in": "r²SCAN+rVV10", "starting_structure": "a calculated one from the Alexandria database"}, "ground_state": {"method": "r²SCAN+rVV10", "program": "dft", "energy_above_hull_meV_per_atom": 72, "magnetic_order": "none"}, "notes_on_the_results": {"notes": ["The plasma frequency is 5.75 eV along b, 5.61 along a and 3.87 along c, with a root mean square of 5.15. On their own k-mesh, these sums have 0.39 states per eV and atom at the Fermi level.", "The resistivity times λ is 15.0 × 10⁻¹⁶ Ω m² along b, 15.1 along a and 26.4 along c, with a harmonic mean of 17.6."]}, "run_times": {"this_property": ["r²SCAN+rVV10 single point with band energies, 10 runs (8 atoms, 180 k-points): from 8 s (bands at 69 k-points) to 32 s (bands at 1,274 k-points) on 16 vCPUs (AMD EPYC), summing to 3.3 min.", "BoltzTraP2, band interpolation and Boltzmann transport, 5 runs (8 atoms, 6 bands): from 9 s (69 irreducible k-points) to 40 s (2,548 irreducible k-points) on 4 vCPUs (Intel Xeon), summing to 85 s.", "Together these used 58 vCPU-minutes."]}}